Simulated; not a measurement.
{"formula": "Ca2ZrPd9", "space_group": "P4/mmm", "property": "Bader charges", "method": {"name": "r²SCAN, with Bader's analysis of the density", "program": "our DFT code", "known_error": "In our tests on over 100 crystals, our DFT code's and VASP's mean charges of an element differed by 0.01 e in the median, and by about 0.3 e at most, in perchlorates, where our DFT code's match a calculation with all the electrons."}, "notes": ["Sites are numbered by element in the order of the structure's list, and are given only where an element's atoms differ by 0.05 e or more.", "A Bader charge is not an oxidation state: in a salt it's usually smaller, and in an alloy it also counts how the atoms share the space.", "Our own script averages the atoms' charges, and gives any maximum of the density on a bond between two like atoms of a non-metal or metalloid to those atoms.", "Electrons between the atoms, as in an electride, count as an atom's unless the density has a maximum there."], "values": {"mean_charges_e": {"Ca": 1.33, "Zr": 1.83, "Pd": -0.5}, "charges_of_unlike_sites_e": {"Pd1": -0.5, "Pd2": -0.46, "Pd3": -0.5, "Pd4": -0.52}, "mean_basin_volumes_Å3": {"Ca": 11.4, "Zr": 12.4, "Pd": 18.4}}, "structure": {"cell": {"a": 4.053, "c": 12.222}, "sites": [["Ca", "2g", 0, 0, 0.3314], ["Zr", "1a", 0, 0, 0], ["Pd", "1c", 0.5, 0.5, 0], ["Pd", "2e", 0, 0.5, 0.5], ["Pd", "2h", 0.5, 0.5, 0.3287], ["Pd", "4i", 0, 0.5, 0.1564]], "relaxed_in": "r²SCAN", "starting_structure": "a calculated one from the Alexandria database"}, "ground_state": {"method": "r²SCAN", "program": "our DFT code", "energy_above_hull_meV_per_atom": 22, "magnetic_order": "none"}, "run_times": {"this_property": ["Our DFT code, r²SCAN single point with Bader charges (12 atoms, 432 k-points): 39 s on 4 vCPUs (Intel Xeon)."]}}